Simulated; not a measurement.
{"formula": "Na3Cd2AsO6", "space_group": "C2/m", "property": "point defect", "of": {"defect": "Mg on Na's site", "site": ["Na", "4g", 0, 0.3356, 0]}, "method": {"name": "HSE06 supercell at one k-point, with the atoms held where r²SCAN left them after a search in PBEsol, and corrected for its size", "program": "VASP 6.6.1, with our DFT code for the band gap and the permittivities, and pydefect 0.10.1 for the correction"}, "notes": ["Charges from +1 to −1 were calculated, in a supercell of 72 atoms whose images lie 9.6 Å apart. There, at one mean-value k-point, away from Γ, VASP relaxed twelve defect structures with PBEsol, and then, with r²SCAN, the best at each charge that the defect held. A relaxation stops, often at its first step in the second functional, once it is predicted to gain under 4 meV more in the first or 8 meV in the second, and that gain is counted. One that runs out of steps may have up to 50 meV left. The size correction (after Kumagai and Oba) uses a static permittivity of 8.1 to 16.6 by axis. Of two sites it is on the one that is lowest at a charge of +1, by 0.03 eV in PBEsol. Its other charges were started only there, and on another site its levels may differ.", "This Mg has its usual valence at a charge of +1, so at −1 the last electrons may be trapped on the host's atoms beside it, or lie in its own 3s shell. Only the nearest neighbours are listed, so longer bonds may be left out.", "The remaining notes are on the crystal's structure and ground state.", "The gap of an oxide of Zn, Cd, In or tetravalent Sn in r²SCAN is often half the real one."], "caution": "Some of these results are doubtful; see the notes after them.", "values": {"host_band_gap_eV": 2.97, "stable_charges": [1, -1], "further_charges_may_be_stable": true, "transition_levels": [{"charges": "+1/-1", "above_valence_band_eV": 2.93, "below_conduction_band_eV": 0.04}]}, "structure": {"cell": {"a": 5.585, "b": 9.633, "c": 5.664, "beta": 110.02}, "sites": [["Na", "2a", 0, 0, 0], ["Na", "4g", 0, 0.3356, 0], ["Cd", "4h", 0, 0.1672, 0.5], ["As", "2d", 0, 0.5, 0.5], ["O", "4i", 0.2926, 0, 0.6979], ["O", "8j", 0.2076, 0.3612, 0.7089]], "relaxed_in": "r²SCAN", "starting_structure": "a calculated one from the Open Quantum Materials Database"}, "ground_state": {"method": "r²SCAN", "program": "our DFT code", "energy_above_hull_meV_per_atom": 96, "magnetic_order": "none"}, "notes_on_the_results": {"notes": ["VASP then ran HSE06 on four of the defect's structures and on the perfect cell, with the atoms held. Those are the states that were stable in r²SCAN or might become so, and the hybrid hasn't tested any other charge. The valence-band top is the perfect cell's highest level, moved by r²SCAN's step from its k-point to the true top, and the gap of 3.0 eV is HSE06's by our DFT code.", "As the Fermi level rises through the gap, the defect's charge goes from +1 to −1. (+1/−1) lies 2.93 eV above the valence-band top and 0.04 eV below the conduction-band bottom. It takes more than one electron at once, but there the charge 0 lies 0.01 eV higher by a hydrogen-like estimate, so near that a negative U isn't shown.", "Counting from the valence-band top, the study from r²SCAN's energies, in the same gap, has (+1/0) at 2.77 eV; (0/−1) at 2.79 eV. That study's energy at a charge of 0 isn't plain r²SCAN's, whose self-interaction tends to spread a carrier. The trapped electron's energy is taken from its orbital, as calculated in the same structure without that carrier. Not all of that study's levels are settled.", "At a charge of +1, it has 4 O at 2.00 to 2.07 Å, where Na had 6 O at 2.33 to 2.67 Å (of which 2 O are now 2.95 Å away), and lies 0.4 Å off the site. At a charge of −1, it has 5 O at 1.92 to 2.20 Å, where Na had 6 O at 2.33 to 2.67 Å (of which 1 O is now 2.99 Å away), and lies 0.3 Å off the site, and one O atom has moved 0.9 Å towards the defect's site.", "A charge of 0 came out stable in r²SCAN, and here its energy is only an estimate, so the level that skips it may be false.", "The level (+1/−1) lies so near the conduction-band bottom that the charge −1 may not be stable. HSE06 often makes so wide a gap too narrow, by a few tenths of an eV or, in the widest, by over 2 eV, so levels may lie further from one edge or both than is given, and one just inside the true gap may be missed."], "on_the_method": {"known_error": "Twenty donors' levels were 0.13 eV from measured ones on average, but the eight deeper than 0.1 eV were 0.3 off and the worst 1.2."}}, "run_times": {"this_property": ["Our DFT code, r²SCAN single point (12 atoms, 4×4×4 k-mesh): 8 s on 4 vCPUs (Intel Xeon).", "Our DFT code, HSE06 single point with band energies (12 atoms, 4×4×4 k-mesh, bands at 2 k-points): 63 s on 16 vCPUs (Intel Xeon).", "Our DFT code, r²SCAN single point with band energies (12 atoms, 135 k-points, bands at 4 k-points): 12 s on 4 vCPUs (Intel Xeon).", "Our DFT code, r²SCAN DFPT Γ-point phonons, permittivity and Born charges with their ground state (12 atoms, 96 k-points, further k-points of its own for the field's response): 64 s on 16 vCPUs (Intel Xeon).", "pydefect, finite-size charge corrections, 17 runs: 2 to 4 s each on 4 vCPUs (AMD EPYC), summing to 51 s.", "Its runs, timed or not, include those on the perfect crystal, and the semilocal search for the defect's structures."]}}